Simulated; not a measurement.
{"subject": "Diffusion of W along the coincidence interface of Mo(110) with N-terminated wurtzite AlN(000-1)", "series": ["Solutes and the host's own atoms diffusing along the coincidence interface of Mo(110) with N-terminated wurtzite AlN(000-1), in which the moving element changes", "Diffusion of W along interfaces of Mo (bcc), in which the liner or cap changes"], "method": "Plane-wave PAW r²SCAN, at a cutoff of 510 eV, with no spin–orbit coupling, zero-point energy, tunnelling or entropy. The periodic cell has 152 sites and one defect, 8.2 Å from its images. Its size is fixed, as are the atoms at its second interface, 13.3 Å away through the Mo and 10.5 Å on the other side. The perfect crystal's cell has 128 sites, and meshes that are about as dense. A learned potential proposed the defect's forms and the hops between them, some of several atoms at once, from 4.5 Å into the Mo, where heights are negative, to 1.0 Å beyond the interface. The guest wasn't tried on the sites of the AlN or inside that, where it may lie lower. An optimiser of ours then relaxed on r²SCAN's forces the forms that might be lowest, and the forms and saddles of the lowest routes, aiming at 0.03 eV/Å, on 5 k-points and with a Gaussian smearing of 0.25 eV. Those runs had no spin. It passed by those of the host's hops that the potential, corrected by the case's DFT results, put about 0.3 eV or more under their route's top. Hops in which atoms pass from site to site in a ring round the cell were left out. Each relaxed hop was traced from end to end, in steps that move no atom by more than about 1 Å, so a short one may have no points but its ends and its top. No frequencies were calculated. Each energy is a single point on 30 k-points, with a search for lower electronic states, extrapolated from a smearing of 0.15 eV. There the program solves a few k-points and interpolates to the rest, and the search's trials take a coarser mesh. The other methods are such single points on r²SCAN's deciding structures, on 30 k-points, scaled to their own volume of Mo: PBEsol (480 eV, lengths × 0.9932) and RPBE (480 eV, lengths × 1.008). Lengths, charges and moments are r²SCAN's. A route is a chain of hops that carries W on without end, at least partly along the named direction, and its migration barrier is its highest point over that defect's lowest form. A guest and its vacancy or extra atom travel together, within about half the cell's width, so routes on which they part are left out. Each activation energy counts from the lowest state in its own cell, so where the interface binds the mover it can have a higher one than the crystal and still carry more. An activation energy adds the cost of forming that defect from the lowest state of W in the same cell, with the host's atoms taken from or given to the perfect crystal.", "known_errors": "In random cases without a gap, a second search, twice as hard and on another potential, changed the easiest direction's value by 0.03 eV on average (2% of the mean value), and by over 0.1 eV in 4 of 32, and the other direction's by 0.02 eV on average (1% of the mean value), and by over 0.1 eV in 3 of 32. In tests, mostly of metals' grain boundaries, a new search in a cell of about twice the area changed the easiest direction's value by 0.15 eV on average (8% of the mean value), and by over 0.1 eV in 7 of 12, and the other direction's by 0.13 eV on average (6% of the mean value), and by over 0.1 eV in 3 of 11. One ordered boundary or interface at 0 K isn't a real one, which is more disordered and has many routes.", "lab_check": "This sort missed its lab check, of activation energies along wires' interfaces. Differences between liners or caps were off by 0.39 eV, or 128% of their measured size. Real liners and caps are often amorphous, and ours are crystals.", "clean_interface": {"method": "r²SCAN", "surface_cells_of_wire_and_partner": [6, 5], "angle_between_their_shortest_lattice_vectors_deg": 19.5, "wire_strain_percent": 0, "partner_principal_strains_percent": [1.4, -0.6], "wire_thickness_A": 13.3, "partner_thickness_A": 10.4, "wire_atoms_in_a_full_layer": 12, "wire_atoms_added_at_the_interface": 0, "wires_outer_layers": [{"atoms": 12, "spacing_from_the_partners_first_layer_A": 2.01}], "pairs_across_the_interface": {"Mo-Al": {"shortest_A": 2.73, "within_3.3_A": {"pairs_per_nm2": 21.4, "mean_A": 2.97}}, "Mo-N": {"shortest_A": 2.14, "within_2.7_A": {"pairs_per_nm2": 21.4, "mean_A": 2.39}}}, "work_of_separation_J_m2": 4.03, "work_of_parting_one_layer_within_the_wire_J_m2": 5.54, "found_by": "learned potentials' searches over translations and the number of the wire's atoms, with the lowest forms relaxed in r²SCAN. The orientation and termination were chosen, and the interface was kept sharp."}, "in_the_perfect_crystal": [{"defect": "W on a site", "searched": {"PET-MAD": {"starts": 5, "forms": 1}, "r²SCAN": {"forms": 1}}, "forms": [{"form": "A", "W": {"neighbours_A": {"Mo": [2.73, 2.73, 2.73, 2.73, 2.73, 2.73, 2.73, 2.73, 3.15, 3.15, 3.15, 3.15, 3.15, 3.15]}, "next_atom_beyond_those_A": 4.46, "Voronoi_volume_A3": 15.7, "from_the_nearest_Mo_site_A": 0.0, "Bader_charge_e": -0.17}, "over_the_lowest_form_eV": {"r²SCAN": 0.0}}], "lowest_form_over_the_lowest_state_of_W_here_eV": {"r²SCAN": 0.0, "PBEsol": 0.0, "RPBE": 0.0}}, {"defect": "W in place of Mo, with one Mo vacancy", "searched": {"PET-MAD": {"starts": 25, "forms": 6, "paths": 16}, "r²SCAN": {"forms": 6, "paths": 1}}, "forms": [{"form": "A", "W": {"neighbours_A": {"Mo": [2.71, 2.71, 2.71, 2.71, 2.75, 2.75, 2.75, 2.75, 3.14, 3.14, 3.14, 3.14, 3.18]}, "next_atom_beyond_those_A": 4.41, "Voronoi_volume_A3": 15.9, "from_the_nearest_Mo_site_A": 0.03, "Bader_charge_e": -0.24}, "emptiest_Mo_site_before_it_was_emptied": {"neighbours_A": {"Mo": [2.73, 2.73, 2.73, 2.73, 2.73, 2.73, 2.73, 2.73, 3.15, 3.15, 3.15, 3.15, 3.15, 3.15]}, "next_atom_beyond_those_A": 4.46, "Voronoi_volume_A3": 15.6}, "nearest_atom_to_that_site_now_A": 2.71, "W_to_that_A": 3.12, "over_the_lowest_form_eV": {"r²SCAN": 0.0}}, {"form": "B", "W": {"neighbours_A": {"Mo": [2.7, 2.71, 2.71, 2.73, 2.73, 2.73, 2.74, 3.12, 3.12, 3.12, 3.16, 3.16, 3.16]}, "next_atom_beyond_those_A": 4.43, "Voronoi_volume_A3": 17.1, "from_the_nearest_Mo_site_A": 0.02, "Bader_charge_e": -0.12}, "emptiest_Mo_site_before_it_was_emptied": {"neighbours_A": {"Mo": [2.73, 2.73, 2.73, 2.73, 2.73, 2.73, 2.73, 2.73, 3.15, 3.15, 3.15, 3.15, 3.15, 3.15]}, "next_atom_beyond_those_A": 4.46, "Voronoi_volume_A3": 15.6}, "nearest_atom_to_that_site_now_A": 2.7, "W_to_that_A": 2.71, "over_the_lowest_form_eV": {"r²SCAN": 0.05}}], "lowest_form_over_the_lowest_state_of_W_here_eV": {"r²SCAN": 3.06, "PBEsol": 2.98, "RPBE": 2.76}, "main_hops": [{"hop": 1, "between_forms": ["B", "B"], "atoms_that_move_A": [["W", 2.69]], "W_at_the_top": {"neighbours_A": {"Mo": [2.67, 2.67, 2.67, 2.67, 2.67, 2.67]}, "next_atom_beyond_those_A": 3.37, "Voronoi_volume_A3": 19.4, "Bader_charge_e": -0.01}, "top_over_its_two_ends_eV": {"r²SCAN": [1.6, 1.6]}, "top_over_the_lowest_form_eV": {"r²SCAN": 1.65}}], "lowest_route_in_any_direction": {"hops_in_a_repeat": 5, "repeat_A": 2.74, "highest_hop": 1, "migration_barrier_eV": {"r²SCAN": 1.65, "PBEsol": 1.5, "RPBE": 1.46}}}, {"defect": "W as an interstitial, or on a site beside an interstitial Mo atom", "not_calculated": "The learned potential put this defect's forms, and any routes that it found, over 1 eV above another's."}], "at_the_interface": [{"defect": "W on a site", "searched": {"PET-MAD": {"starts": 28, "forms": 12}, "r²SCAN": {"forms": 6}}, "forms": [{"form": "A", "W": {"height_A": -3.17, "neighbours_A": {"Mo": [2.64, 2.68, 2.73, 2.73, 2.73, 2.73, 2.74, 2.77, 3.1, 3.13, 3.15, 3.17, 3.17, 3.18]}, "next_atom_beyond_those_A": 4.34, "Voronoi_volume_A3": 15.5, "from_the_nearest_Mo_site_A": 0.0, "Bader_charge_e": -0.12}, "over_the_lowest_form_eV": {"r²SCAN": 0.0}}, {"form": "B", "W": {"height_A": -3.2, "neighbours_A": {"Mo": [2.67, 2.71, 2.72, 2.73, 2.73, 2.73, 2.73, 2.74, 3.14, 3.14, 3.14, 3.16, 3.16, 3.19]}, "next_atom_beyond_those_A": 4.13, "Voronoi_volume_A3": 15.5, "from_the_nearest_Mo_site_A": 0.01, "Bader_charge_e": -0.18}, "over_the_lowest_form_eV": {"r²SCAN": 0.02}}], "lowest_form_over_the_lowest_state_of_W_here_eV": {"r²SCAN": 0.0, "PBEsol": 0.0, "RPBE": 0.0}}, {"defect": "W in place of Mo, with one Mo vacancy", "searched": {"PET-MAD": {"starts": 292, "forms": 278, "paths": 303}, "r²SCAN": {"forms": 61, "paths": 17, "further_tops_looked_at": 6}}, "forms": [{"form": "A", "W": {"height_A": -3.15, "neighbours_A": {"Mo": [2.64, 2.7, 2.71, 2.74, 2.75, 2.75, 2.77, 2.78, 3.05, 3.12, 3.14, 3.17, 3.19]}, "next_atom_beyond_those_A": 4.31, "Voronoi_volume_A3": 15.9, "from_the_nearest_Mo_site_A": 0.09, "Bader_charge_e": -0.22}, "emptiest_Mo_site_before_it_was_emptied": {"height_A": -0.99, "neighbours_A": {"N": [2.46, 2.48], "Mo": [2.62, 2.66, 2.7, 2.74, 2.76, 2.78], "Al": [2.73]}, "next_atom_beyond_those_A": 3.07, "Voronoi_volume_A3": 14.8}, "nearest_atom_to_that_site_now_A": 2.49, "W_to_that_A": 2.99, "over_the_lowest_form_eV": {"r²SCAN": 0.0}}, {"form": "B", "W": {"height_A": -3.16, "neighbours_A": {"Mo": [2.65, 2.66, 2.73, 2.73, 2.74, 2.74, 2.74, 2.75, 3.09, 3.1, 3.14, 3.16, 3.16, 3.18]}, "next_atom_beyond_those_A": 4.37, "Voronoi_volume_A3": 15.4, "from_the_nearest_Mo_site_A": 0.05, "Bader_charge_e": -0.1}, "emptiest_Mo_site_before_it_was_emptied": {"height_A": -0.99, "neighbours_A": {"N": [2.46, 2.48], "Mo": [2.62, 2.66, 2.7, 2.74, 2.76, 2.78], "Al": [2.73]}, "next_atom_beyond_those_A": 3.07, "Voronoi_volume_A3": 14.8}, "nearest_atom_to_that_site_now_A": 2.49, "W_to_that_A": 4.39, "over_the_lowest_form_eV": {"r²SCAN": 0.02}}, {"form": "C", "W": {"height_A": -3.13, "neighbours_A": {"Mo": [2.65, 2.66, 2.72, 2.73, 2.74, 2.75, 2.75, 2.79, 3.1, 3.17, 3.17, 3.18, 3.19]}, "next_atom_beyond_those_A": 4.34, "Voronoi_volume_A3": 15.9, "from_the_nearest_Mo_site_A": 0.06, "Bader_charge_e": -0.18}, "emptiest_Mo_site_before_it_was_emptied": {"height_A": -1.02, "neighbours_A": {"N": [2.37, 2.62], "Mo": [2.62, 2.65, 2.72, 2.75, 2.77, 2.84, 3.09, 3.11, 3.12], "Al": [2.8]}, "next_atom_beyond_those_A": 3.13, "Voronoi_volume_A3": 14.8}, "nearest_atom_to_that_site_now_A": 2.38, "W_to_that_A": 3.1, "over_the_lowest_form_eV": {"r²SCAN": 0.06}}, {"form": "D", "W": {"height_A": -0.94, "neighbours_A": {"N": [2.08]}, "next_atom_beyond_those_A": 2.66, "Voronoi_volume_A3": 16.2, "from_the_nearest_Mo_site_A": 0.04, "Bader_charge_e": 0.31}, "emptiest_Mo_site_before_it_was_emptied": {"height_A": -0.99, "neighbours_A": {"N": [2.46, 2.48], "Mo": [2.62, 2.66, 2.7, 2.74, 2.76, 2.78], "Al": [2.73]}, "next_atom_beyond_those_A": 3.07, "Voronoi_volume_A3": 14.8}, "nearest_atom_to_that_site_now_A": 2.5, "W_to_that_A": 2.69, "over_the_lowest_form_eV": {"r²SCAN": 0.22}}, {"form": "E", "W": {"height_A": -0.97, "neighbours_A": {"N": [2.09]}, "next_atom_beyond_those_A": 2.63, "Voronoi_volume_A3": 15.9, "from_the_nearest_Mo_site_A": 0.09, "Bader_charge_e": 0.25}, "emptiest_Mo_site_before_it_was_emptied": {"height_A": -1.0, "neighbours_A": {"N": [2.31, 2.85, 3.15], "Mo": [2.62, 2.65, 2.68, 2.71, 2.81, 2.84, 3.07, 3.12, 3.17, 3.19], "Al": [2.97, 3.14]}, "next_atom_beyond_those_A": 3.56, "Voronoi_volume_A3": 15.0}, "nearest_atom_to_that_site_now_A": 2.35, "W_to_that_A": 2.88, "over_the_lowest_form_eV": {"r²SCAN": 0.68}}, {"form": "F", "W": {"height_A": -1.04, "neighbours_A": {"N": [2.22, 2.95], "Mo": [2.59, 2.61, 2.65, 2.71, 2.83]}, "next_atom_beyond_those_A": 3.03, "Voronoi_volume_A3": 16.1, "from_the_nearest_Mo_site_A": 0.17, "Bader_charge_e": 0.26}, "emptiest_Mo_site_before_it_was_emptied": {"height_A": -1.01, "neighbours_A": {"N": [2.19], "Mo": [2.62, 2.65, 2.68, 2.75, 2.77, 2.81], "Al": [2.99]}, "next_atom_beyond_those_A": 3.05, "Voronoi_volume_A3": 15.1}, "nearest_atom_to_that_site_now_A": 2.14, "W_to_that_A": 2.95, "over_the_lowest_form_eV": {"r²SCAN": 1.1}}, {"form": "G", "W": {"height_A": -0.95, "neighbours_A": {"N": [2.31, 2.59], "Mo": [2.59, 2.68, 2.73, 2.73, 2.75, 2.81], "Al": [2.85]}, "next_atom_beyond_those_A": 3.09, "Voronoi_volume_A3": 14.7, "from_the_nearest_Mo_site_A": 0.19, "Bader_charge_e": 0.28}, "emptiest_Mo_site_before_it_was_emptied": {"height_A": -0.99, "neighbours_A": {"N": [2.14]}, "next_atom_beyond_those_A": 2.67, "Voronoi_volume_A3": 15.0}, "nearest_atom_to_that_site_now_A": 2.07, "W_to_that_A": 4.26, "over_the_lowest_form_eV": {"r²SCAN": 1.45}}, {"form": "H", "W": {"height_A": -1.12, "neighbours_A": {"N": [2.28, 2.99], "Mo": [2.53, 2.62, 2.63, 2.68, 2.84, 2.95], "Al": [2.81]}, "next_atom_beyond_those_A": 3.1, "Voronoi_volume_A3": 16.2, "from_the_nearest_Mo_site_A": 0.46, "Bader_charge_e": 0.2}, "emptiest_Mo_site_before_it_was_emptied": {"height_A": -0.99, "neighbours_A": {"N": [2.14]}, "next_atom_beyond_those_A": 2.67, "Voronoi_volume_A3": 15.0}, "nearest_atom_to_that_site_now_A": 2.07, "W_to_that_A": 2.96, "over_the_lowest_form_eV": {"r²SCAN": 1.5}}], "lowest_form_over_the_lowest_state_of_W_here_eV": {"r²SCAN": 0.61, "PBEsol": 0.77, "RPBE": 0.48}, "main_hops": [{"hop": 1, "between_forms": ["H", "D"], "atoms_that_move_A": [["W", 2.95]], "W_at_the_top": {"height_A": -1.0, "neighbours_A": {"N": [2.29, 2.78], "Mo": [2.52, 2.53, 2.71], "Al": [2.96]}, "next_atom_beyond_those_A": 3.02, "Voronoi_volume_A3": 17.7, "Bader_charge_e": 0.31}, "top_over_its_two_ends_eV": {"r²SCAN": [0.93, 2.21]}, "top_over_the_lowest_form_eV": {"r²SCAN": 2.43}}, {"hop": 2, "between_forms": ["F", "E"], "atoms_that_move_A": [["W", 3.02]], "W_at_the_top": {"height_A": -1.14, "neighbours_A": {"N": [2.28], "Mo": [2.45, 2.52, 2.64, 2.94], "Al": [2.86]}, "next_atom_beyond_those_A": 3.01, "Voronoi_volume_A3": 18.1, "Bader_charge_e": 0.24}, "top_over_its_two_ends_eV": {"r²SCAN": [1.61, 2.03]}, "top_over_the_lowest_form_eV": {"r²SCAN": 2.71}}, {"hop": 3, "between_forms": ["F", "G"], "atoms_that_move_A": [["Mo", 3.04]], "Mo_at_the_top": {"height_A": -0.96, "neighbours_A": {"N": [2.24, 2.79], "Mo": [2.48, 2.58, 2.72, 2.95], "Al": [2.87]}, "next_atom_beyond_those_A": 3.03, "Voronoi_volume_A3": 17.4, "Bader_charge_e": 0.49}, "top_over_its_two_ends_eV": {"r²SCAN": [1.67, 1.33]}, "top_over_the_lowest_form_eV": {"r²SCAN": 2.78}}], "lowest_route_along_[-111]": {"hops_in_a_repeat": 14, "repeat_A": {"[-111]": 5.46, "[1-12]": 0.0}, "highest_hop": 1, "migration_barrier_eV": {"r²SCAN": 2.43, "PBEsol": 2.27, "RPBE": 2.27}}, "lowest_route_along_[1-12]": {"highest_hop": 3, "migration_barrier_eV": {"r²SCAN": 2.78, "PBEsol": 2.68, "RPBE": 2.61}}}, {"defect": "W as an interstitial, or on a site beside an interstitial Mo atom", "not_calculated": "The learned potential put this defect's forms, and any routes that it found, over 1 eV above another's."}], "result": {"in the perfect crystal": {"carried_in_r²SCAN_by": "W in place of Mo, with one Mo vacancy", "activation_energy_eV": {"r²SCAN": 4.71, "PBEsol": 4.47, "RPBE": 4.21}}, "along [-111]": {"carried_in_r²SCAN_by": "W in place of Mo, with one Mo vacancy", "activation_energy_eV": {"r²SCAN": 3.05, "PBEsol": 3.04, "RPBE": 2.76}}, "along [1-12]": {"carried_in_r²SCAN_by": "W in place of Mo, with one Mo vacancy", "activation_energy_eV": {"r²SCAN": 3.39, "PBEsol": 3.45, "RPBE": 3.09}}, "segregation_energy_eV_negative_if_bound": {"r²SCAN": -0.01, "PBEsol": 0.0, "RPBE": 0.0}, "easiest_top_over_the_lowest_state_in_the_perfect_crystal_eV": {"r²SCAN": 3.04, "PBEsol": 3.03, "RPBE": 2.75}, "easiest_direction_less_the_perfect_crystal_eV": {"r²SCAN": -1.67, "PBEsol": -1.44, "RPBE": -1.46}, "agreement": "The methods agree on the sign. In r²SCAN, PBEsol and RPBE the activation energy is lower along the interface. They span 0.23 eV, or 14% of the largest.", "with_the_segregation_energy_counted": {"about": "That difference plus the segregation energy is the change in the activation energy of the flux of W, while it's dilute and in equilibrium with the perfect crystal. A strongly bound one soon fills its sites, and then gains less.", "easiest_direction_less_the_perfect_crystal_eV": {"r²SCAN": -1.67, "PBEsol": -1.44, "RPBE": -1.46}, "agreement": "The methods agree on the sign. In r²SCAN, PBEsol and RPBE that flux has a lower activation energy along the interface. They span 0.23 eV, or 14% of the largest."}, "log10_rates": {"about": "The common logarithm of (kT/h) exp(−E/kT), per second, with that activation energy as E. The prefactor is assumed, and entropies and correlation are left out, so it may be off by a few powers of ten.", "at_100_C": {"easiest direction": {"r²SCAN": -28.3, "PBEsol": -28.2, "RPBE": -24.4, "spread": 3.9}, "perfect crystal": {"r²SCAN": -50.7, "PBEsol": -47.5, "RPBE": -44.0, "spread": 6.7}}, "at_400_C": {"easiest direction": {"r²SCAN": -9.7, "PBEsol": -9.6, "RPBE": -7.5, "spread": 2.2}, "perfect crystal": {"r²SCAN": -22.1, "PBEsol": -20.3, "RPBE": -18.4, "spread": 3.7}}}}, "structures": {"of": "W in place of Mo, with one Mo vacancy, at the interface, relaxed in r²SCAN", "cell_A": [[-2.7286, 7.7175, 0.0], [-10.9142, 0.0, 0.0], [-1.0442, -0.6612, 23.7837]], "interface_at_z_A": 11.89, "symbols": "N N N N N Al Al Al Al Al N N N N N Al Al Al Al Al Mo Mo Mo Mo Mo Mo Mo Mo Mo Mo Mo Mo N N N N N Al Al Al Al Al N N N N N Al Al Al Al Al N N N N N Al Al Al Al Al N N N N N Al Al Al Al Al N N N N N Al Al Al Al Al N N N N N Al Al Al Al Al Mo Mo Mo Mo Mo Mo Mo Mo Mo Mo Mo Mo Mo Mo Mo Mo Mo Mo Mo Mo Mo Mo Mo Mo Mo Mo Mo Mo Mo Mo Mo Mo Mo Mo Mo Mo Mo Mo Mo Mo Mo Mo Mo Mo Mo Mo Mo Mo Mo Mo Mo Mo Mo Mo Mo Mo Mo Mo W", "lowest_form_A": [[-8.13, 5.99, 20.38], [-5.42, 1.34, 20.42], [-5.43, 4.42, 20.34], [-2.67, -0.19, 20.37], [-2.71, 2.91, 20.39], [-6.33, -0.21, 21.06], [-6.36, 2.88, 21.02], [-6.3, 5.96, 21.0], [-3.6, 1.35, 21.03], [-3.64, 4.48, 21.0], [-2.67, 5.99, 20.38], [0.04, 1.34, 20.42], [0.03, 4.42, 20.34], [2.79, -0.19, 20.37], [2.75, 2.91, 20.39], [-0.88, -0.21, 21.06], [-0.9, 2.88, 21.02], [-0.84, 5.96, 21.0], [1.86, 1.35, 21.03], [1.82, 4.48, 21.0], [-7.07, 6.2, 23.65], [-5.21, 1.09, 23.52], [-6.07, 3.68, 23.65], [-4.33, 6.13, 23.61], [-2.48, 1.01, 23.63], [-3.35, 3.6, 23.63], [-1.61, 6.2, 23.65], [0.25, 1.09, 23.52], [-0.61, 3.68, 23.65], [1.13, 6.13, 23.61], [2.97, 1.01, 23.63], [2.11, 3.6, 23.63], [-0.94, -0.14, 12.84], [-6.32, 2.88, 13.03], [-6.42, 5.94, 13.02], [-3.66, 1.25, 12.74], [-3.68, 4.5, 12.85], [-8.21, 5.96, 13.5], [-5.45, 1.32, 13.5], [-5.45, 4.44, 13.53], [-2.76, -0.23, 13.52], [-2.79, 2.9, 13.34], [-8.2, 5.98, 15.39], [-5.43, 1.32, 15.38], [-5.44, 4.43, 15.43], [-2.71, -0.19, 15.4], [-2.74, 2.88, 15.31], [-0.9, -0.18, 15.99], [-6.36, 2.88, 15.98], [-6.37, 5.98, 15.98], [-3.63, 1.36, 15.99], [-3.63, 4.43, 15.98], [-6.36, -0.19, 17.89], [-6.36, 2.88, 17.88], [-6.36, 5.99, 17.87], [-3.64, 1.36, 17.89], [-3.62, 4.44, 17.88], [-8.16, 5.99, 18.49], [-5.44, 1.34, 18.5], [-5.44, 4.43, 18.46], [-2.7, -0.19, 18.48], [-2.72, 2.9, 18.49], [4.5, -0.21, 12.8], [-0.95, 2.92, 12.92], [-0.96, 5.96, 13.0], [1.84, 1.34, 12.76], [1.8, 4.4, 12.88], [-2.76, 6.0, 13.5], [-0.01, 1.39, 13.48], [-0.01, 4.43, 13.5], [2.71, -0.22, 13.5], [2.78, 2.88, 13.52], [-2.73, 5.99, 15.39], [0.03, 1.35, 15.37], [0.01, 4.43, 15.4], [2.74, -0.18, 15.38], [2.74, 2.89, 15.4], [4.55, -0.2, 16.0], [-0.93, 2.89, 15.96], [-0.91, 5.98, 15.97], [1.82, 1.35, 16.01], [1.81, 4.43, 16.0], [-0.9, -0.19, 17.88], [-0.92, 2.88, 17.87], [-0.9, 5.99, 17.87], [1.82, 1.35, 17.9], [1.83, 4.44, 17.89], [-2.7, 5.99, 18.48], [0.01, 1.35, 18.5], [0.01, 4.43, 18.46], [2.76, -0.19, 18.48], [2.74, 2.9, 18.49], [-6.88, 5.57, 2.04], [-5.05, 0.44, 2.02], [-5.94, 3.0, 2.01], [-4.13, 5.59, 2.04], [-2.34, 0.44, 2.0], [-3.24, 2.99, 2.02], [-2.32, 4.29, 4.26], [-3.22, 6.87, 4.25], [-1.41, 1.72, 4.26], [-5.04, 4.29, 4.26], [-5.96, 6.87, 4.27], [-4.13, 1.72, 4.26], [-3.21, 3.01, 6.51], [-4.13, 5.58, 6.49], [-2.3, 0.44, 6.49], [-5.94, 3.02, 6.48], [-6.83, 5.58, 6.49], [-5.02, 0.45, 6.52], [-4.12, 1.73, 8.78], [-5.91, 6.88, 8.73], [-1.42, 1.72, 8.74], [-2.27, 4.3, 8.71], [-3.18, 6.86, 8.71], [-4.96, 0.44, 10.91], [-6.05, 3.01, 10.93], [-6.69, 5.6, 10.9], [-2.24, 0.4, 10.88], [-4.08, 5.5, 10.91], [-1.42, 5.57, 2.03], [0.4, 0.45, 2.02], [-0.49, 3.0, 2.01], [1.32, 5.59, 2.04], [3.12, 0.44, 2.0], [2.22, 2.99, 2.02], [3.15, 4.3, 4.26], [2.23, 6.87, 4.25], [4.06, 1.72, 4.27], [0.42, 4.29, 4.26], [-0.5, 6.87, 4.26], [1.33, 1.72, 4.24], [2.25, 3.02, 6.49], [1.34, 5.6, 6.49], [3.16, 0.44, 6.48], [-0.48, 3.01, 6.47], [-1.4, 5.58, 6.49], [0.42, 0.44, 6.5], [1.32, 1.74, 8.68], [0.43, 4.32, 8.69], [-0.44, 6.9, 8.74], [4.06, 1.73, 8.76], [3.15, 4.3, 8.7], [2.27, 6.86, 8.71], [0.39, 0.44, 10.9], [-0.54, 3.01, 10.87], [-1.24, 5.67, 10.9], [3.19, 0.51, 10.87], [2.1, 3.05, 10.87], [1.43, 5.57, 10.91], [-4.99, 4.29, 8.74]], "top_of_the_easiest_route_A": [[-8.13, 5.99, 20.38], [-5.42, 1.34, 20.42], [-5.43, 4.42, 20.34], [-2.67, -0.19, 20.37], [-2.71, 2.91, 20.39], [-6.33, -0.21, 21.06], [-6.36, 2.88, 21.02], [-6.3, 5.96, 21.0], [-3.6, 1.35, 21.03], [-3.64, 4.48, 21.0], [-2.67, 5.99, 20.38], [0.04, 1.34, 20.42], [0.03, 4.42, 20.34], [2.79, -0.19, 20.37], [2.75, 2.91, 20.39], [-0.88, -0.21, 21.06], [-0.9, 2.88, 21.02], [-0.84, 5.96, 21.0], [1.86, 1.35, 21.03], [1.82, 4.48, 21.0], [-7.07, 6.2, 23.65], [-5.21, 1.09, 23.52], [-6.07, 3.68, 23.65], [-4.33, 6.13, 23.61], [-2.48, 1.01, 23.63], [-3.35, 3.6, 23.63], [-1.61, 6.2, 23.65], [0.25, 1.09, 23.52], [-0.61, 3.68, 23.65], [1.13, 6.13, 23.61], [2.97, 1.01, 23.63], [2.11, 3.6, 23.63], [-0.96, -0.23, 12.76], [-6.39, 2.88, 12.95], [-6.41, 5.92, 13.01], [-3.7, 1.28, 12.74], [-3.7, 4.4, 12.84], [-8.2, 5.95, 13.49], [-5.5, 1.36, 13.49], [-5.5, 4.38, 13.52], [-2.77, -0.25, 13.48], [-2.72, 2.85, 13.42], [-8.2, 5.97, 15.38], [-5.44, 1.32, 15.38], [-5.45, 4.41, 15.42], [-2.72, -0.2, 15.36], [-2.74, 2.86, 15.34], [-0.92, -0.21, 15.98], [-6.36, 2.87, 15.99], [-6.38, 5.97, 15.97], [-3.64, 1.34, 15.99], [-3.64, 4.41, 15.99], [-6.36, -0.2, 17.88], [-6.37, 2.87, 17.89], [-6.36, 5.98, 17.86], [-3.64, 1.34, 17.88], [-3.63, 4.43, 17.88], [-8.16, 5.98, 18.49], [-5.44, 1.33, 18.51], [-5.44, 4.42, 18.46], [-2.7, -0.2, 18.48], [-2.72, 2.89, 18.49], [4.5, -0.19, 12.78], [-0.91, 2.88, 12.97], [-0.95, 5.94, 13.03], [1.85, 1.33, 12.75], [1.8, 4.39, 12.88], [-2.75, 5.94, 13.5], [-0.0, 1.33, 13.45], [0.0, 4.4, 13.51], [2.71, -0.23, 13.5], [2.78, 2.87, 13.55], [-2.75, 5.96, 15.38], [0.02, 1.31, 15.35], [0.02, 4.41, 15.41], [2.74, -0.2, 15.38], [2.73, 2.87, 15.42], [4.54, -0.21, 16.0], [-0.92, 2.86, 15.96], [-0.92, 5.96, 15.97], [1.81, 1.33, 16.01], [1.81, 4.42, 16.01], [-0.9, -0.2, 17.87], [-0.92, 2.86, 17.86], [-0.91, 5.98, 17.86], [1.81, 1.34, 17.9], [1.83, 4.43, 17.89], [-2.7, 5.98, 18.48], [0.01, 1.33, 18.51], [0.01, 4.42, 18.46], [2.75, -0.2, 18.48], [2.74, 2.89, 18.5], [-6.87, 5.58, 2.04], [-5.05, 0.46, 2.02], [-5.94, 3.01, 2.02], [-4.13, 5.6, 2.04], [-2.33, 0.45, 2.0], [-3.23, 3.0, 2.02], [-2.3, 4.31, 4.26], [-3.22, 6.89, 4.25], [-1.4, 1.74, 4.26], [-5.03, 4.31, 4.26], [-5.95, 6.89, 4.26], [-4.12, 1.74, 4.24], [-3.2, 3.06, 6.5], [-4.11, 5.62, 6.49], [-2.29, 0.47, 6.47], [-5.93, 3.04, 6.47], [-6.83, 5.61, 6.48], [-5.01, 0.47, 6.5], [-4.12, 1.73, 8.69], [-5.03, 4.34, 8.75], [-5.86, 6.93, 8.75], [-1.39, 1.77, 8.71], [-2.31, 4.32, 8.78], [-3.17, 6.91, 8.69], [-4.92, 0.34, 10.93], [-6.73, 5.74, 10.88], [-2.29, 0.61, 10.85], [-3.94, 5.81, 11.0], [-1.42, 5.58, 2.04], [0.41, 0.46, 2.02], [-0.48, 3.01, 2.02], [1.33, 5.6, 2.04], [3.12, 0.45, 2.0], [2.23, 3.01, 2.02], [3.15, 4.31, 4.26], [2.24, 6.89, 4.25], [4.07, 1.74, 4.26], [0.43, 4.31, 4.27], [-0.48, 6.88, 4.26], [1.34, 1.74, 4.26], [2.26, 3.05, 6.5], [1.35, 5.62, 6.51], [3.18, 0.48, 6.5], [-0.47, 3.05, 6.48], [-1.38, 5.61, 6.49], [0.45, 0.47, 6.5], [1.36, 1.78, 8.69], [0.45, 4.35, 8.72], [-0.42, 6.92, 8.74], [4.09, 1.77, 8.84], [3.19, 4.32, 8.73], [2.28, 6.9, 8.68], [0.48, 0.52, 10.83], [-0.54, 3.02, 10.88], [-1.23, 5.69, 10.91], [3.18, 0.49, 10.88], [2.13, 3.06, 10.95], [1.46, 5.54, 10.9], [-4.2, 3.3, 10.9]]}, "run_times": ["search for forms and paths on the learned potential PET-MAD, 18 runs (127 to 152 atoms): 1 to 3,818 s each on 8 vCPUs (AMD EPYC, AMD EPYC 9755, Intel Xeon).", "search for forms and paths on the learned potential PET-MAD, 2 runs (151 to 153 atoms): 3,641 to 11,010 s each on 16 vCPUs (AMD EPYC 9755).", "force constants on the learned potential PET-MAD, from which DFT's optimiser starts, 18 runs (151 to 152 atoms): 55 to 503 s each on 8 vCPUs (AMD EPYC 9755).", "r²SCAN relaxations of forms, paths and saddles in the DFT code, 19 runs (151 to 152 atoms): 14 to 220 s each on one H100.", "r²SCAN single point, with a search for lower electronic states, in the DFT code, 17 runs (127 to 152 atoms): 34 to 54 s each on one H100.", "PBEsol stresses of the perfect crystal, for its lattice, in the DFT code (1 atoms): 5 s on 16 vCPUs (AMD EPYC).", "PBEsol single point, with a search for lower electronic states, in the DFT code, 10 runs (127 to 152 atoms): 22 to 46 s each on one H100.", "RPBE stresses of the perfect crystal, for its lattice, in the DFT code (1 atoms): 4 s on 16 vCPUs (AMD EPYC).", "RPBE single point, with a search for lower electronic states, in the DFT code, 10 runs (127 to 152 atoms): 19 to 31 s each on one H100.", "r²SCAN single point, with a search for lower electronic states, in the DFT code (152 atoms): 37 s on one H200.", "PBEsol single point, with a search for lower electronic states, in the DFT code (152 atoms): 24 s on one H200.", "RPBE single point, with a search for lower electronic states, in the DFT code (152 atoms): 29 s on one H200.", "r²SCAN relaxations of forms, paths and saddles in the DFT code, 7 runs (127 to 128 atoms): 335 to 936 s each on 8 vCPUs (AMD EPYC, Intel Xeon).", "r²SCAN single point, with a search for lower electronic states, in the DFT code (128 atoms): 387 s on 16 vCPUs (AMD EPYC).", "PBEsol single point, with a search for lower electronic states, in the DFT code (128 atoms): 217 s on 16 vCPUs (AMD EPYC).", "RPBE single point, with a search for lower electronic states, in the DFT code (128 atoms): 160 s on 16 vCPUs (AMD EPYC)."]}